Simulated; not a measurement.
{"kind": "the pinning of a ferroelectric domain wall by a point defect", "material": "Hf₀.₅Zr₀.₅O₂ (ordered, in planes that alternate along c)", "phase": "the polar orthorhombic phase (Pca2₁), with its long axis a, its polar and spacer layers of oxygen stacked along b, and its polar axis c. Its non-polar parent is taken as the cubic fluorite", "condition": "on its own relaxed lattice", "wall": "180° wall on (110), with the tetragonal pattern reversed and the polar layers in register", "domains": "B is A under the operation (a,b,−c) about a cation's site of the cubic fluorite. The tetragonal pattern is the oxygen columns' alternating shift along a.", "route": "As the wall moves, the threefold oxygens pass through the cations' plane, into the next tetrahedron along c.", "defect": "Gd in place of Hf, with a charge of −1", "site": "at (0.5, 0.5, 0) of the non-polar parent's cell", "method": "Plane-wave PAW DFT at 0 K, with no applied field and no zero-point energy, in our DFT code, whose builds are named with the runs below. The main method is r²SCAN+rVV10, on whose forces the structures were relaxed. The periodic cell has 216 sites and two walls, and is 33 Å long. Its vectors are held at the clean cell's, midway through a step. The defect repeats every 8.9 Å along the wall, one to 74 Å², and every energy is for that area. A uniform background balances its charge, with no correction. Its images make a charged sheet, whose field can attract a wall that is more polarisable than a domain. One wall was put at 4 places, 3.6 Å apart. At each, the defect began on its own site, wherever the switching had carried that, and its diffusion wasn't searched. Deep in a domain the defect lies 10.0 Å or more from either wall. Each time DFT relaxed it, the learned potential PET-MAD then relaxed 11 shaken copies, and DFT tried the lowest other forms that it found, and those from the wall's other places, if any. PET-MAD also relaxed up to 12 starts each time with one nearby oxygen moved by about 1 Å. DFT tried up to three low forms from those, and any like forms from the other places, short of a hop, which lowered none of the structures. A wall's stated distance leaves out any slide or lean of under a fifth of a step. At its lowest place, the host's moves and any empty site count from a clean cell whose wall lies only about there, which can shift them by 0.1 Å or more. A climbing elastic band joins each place to the next. It began on the clean wall's path, and on another too where PET-MAD found a lower one from other orders of the moving rows. The values in r²SCAN, PBEsol, LDA and HSE06 are single points on the main method's structures, stretched to each one's own lattice, which tend to agree better than separate relaxations would. Our DFT code's energies are on a shifted 2×2×1 k-mesh, at a cutoff of 540 eV (510 in HSE06). Its search for lower electronic states was on for each of those points, which were closed shells, without spin. Gd's 4f shell is held in the core, as in a 3+ ion.", "numerical_checks": "For 55 cases in AlN, GaN and ZnO, a cell of 1.5 or 2 times the area, with longer columns, changed 54 bindings by 0.012 eV on average (7% of their mean size, and 0.15 eV at most, though some under 0.04 eV rose by half or more), and one by 0.22 eV, or 46% (GaN's N vacancy with a charge of +3, which took another form in the wider cell). But the barrier through the defect, less the clean wall's, fell in 46 of the 47 that have one, on average by about 100% of its mean size, and in nine enough to change its sign. For three defects in PbTiO₃, at 2.25 times the area, those two changes were 27% and 87%. For six at HfO₂'s Pbca wall, at twice the area, they were 7% and 104%, and for a charged vacancy the second changed sign. At another of HfO₂'s (010) walls three bindings fell by 8 to 38%, most for a charged vacancy that had held the wall partway through a step. So barriers, and such bindings, hold only for the cell that is named. Other walls of fluorites, and the niobates, hadn't been compared so. In 16 cases VASP's bindings on the same structures differed by 4% on average. Three times as many shaken copies changed none of 15 defects in AlN, HfO₂ and PbTiO₃ by over 1 meV, but shakes can miss a lower form altogether. Only fluorites can have had such starts, and the method says if they did. ", "series": ["The 180° wall on (110), with the tetragonal pattern reversed and the polar layers in register, moving so that the threefold oxygens pass through the cations' plane, into the next tetrahedron along c, in Hf₀.₅Zr₀.₅O₂ (ordered, in planes that alternate along c), on its own relaxed lattice, with a defect at (0.5, 0.5, 0) of the non-polar parent's cell, in a supercell of 216 sites, changing the defect", "The 180° wall on (110), with the tetragonal pattern reversed and the polar layers in register, moving so that the threefold oxygens pass through the cations' plane, into the next tetrahedron along c, with Gd in place of a cation, with a charge of −1, at (0.5, 0.5, 0) of the non-polar parent's cell, in a supercell of 216 sites, changing the crystal"], "lab_check": "No measured wall energy, barrier or binding energy was found for HfO₂ or ZrO₂, so these values are unchecked. Of the first twelve 180° walls calculated in Hf₀.₅Zr₀.₅O₂, the main method's lowest is the one that is locally Pbca, which is the one that has been imaged (PMC8814215). That is a weak test, since earlier calculations agree. A preprint's line scans find more La at two of HfO₂'s walls than in the domains (arXiv:2603.15041), and our mark, set beforehand, was that La paired with a vacancy binds by over 0.05 eV at more than half of the walls. It does so at four of the six that were calculated, one of them by only 0.07 eV, and the other two give no binding, since the vacancy hops. That too is weak, as it tests only a sign, and our rule for telling a hop was settled after those runs.", "doubts": ["Some of these results are doubtful; see the notes after them."], "frame": "The wall lies in the xy plane, with the domain A above it and B below, and a step moves it upwards, so that B grows. From the non-polar parent, A's cations are shifted against its anions towards +x, and B's towards −x, and at a 90° wall both towards +z as well. A row is a line of atoms along x.", "meanings": "The binding energy is how far the lowest of the wall's places lies below the defect deep in the domain that it prefers. It's about zero or negative for a defect that repels the wall. The highest climb is the largest rise from any place to a later one as the wall passes, where steps beyond those calculated are taken to have the clean barrier.", "binding_energy_eV": {"r²SCAN+rVV10": 0.169, "r²SCAN": 0.151, "PBEsol": 0.142, "LDA": 0.162, "HSE06": 0.149}, "energy_deep_in_B_less_that_deep_in_A_eV": {"r²SCAN+rVV10": 0.0, "r²SCAN": 0.0, "PBEsol": 0.0, "LDA": 0.0, "HSE06": -0.001}, "clean_wall's_barrier_eV": {"r²SCAN+rVV10": 0.245, "r²SCAN": 0.262, "PBEsol": 0.256, "LDA": 0.257, "HSE06": 0.283}, "barrier_of_the_step_through_the_defect_upwards_and_downwards_eV": {"r²SCAN+rVV10": [0.168, 0.417], "r²SCAN": [0.192, 0.422], "PBEsol": [0.182, 0.4], "LDA": [0.171, 0.412], "HSE06": [0.215, 0.443]}, "highest_climb_to_pass_the_defect_upwards_and_downwards_eV": {"r²SCAN+rVV10": [0.418, 0.456], "r²SCAN": [0.418, 0.452], "PBEsol": [0.406, 0.444], "LDA": [0.424, 0.467], "HSE06": [0.433, 0.48]}, "agreement": "The methods agree on the sign of the defect's binding energy to the wall, and span 16% of the largest value. The methods agree on the sign of the barrier of the step through the defect, as the mean of its two directions, less the clean wall's, and span 26% of the largest value. The methods agree on the sign of the highest climb to pass the defect, in the harder direction, less the clean wall's barrier, and span 11% of the largest value.", "as_the_wall_passes": {"states": ["defect deep in A", "wall 6.4 Å below the defect", "top of band 1", "wall 2.8 Å below the defect", "top of band 2", "wall 0.9 Å above the defect", "top of band 3", "wall 4.5 Å above the defect", "defect deep in B"], "energies_eV": {"r²SCAN+rVV10": [0.0, 0.046, 0.287, 0.08, 0.248, -0.169, 0.249, 0.009, 0.0], "r²SCAN": [0.0, 0.046, 0.301, 0.079, 0.271, -0.151, 0.267, 0.016, 0.0], "PBEsol": [0.0, 0.044, 0.302, 0.077, 0.258, -0.142, 0.264, 0.012, 0.0], "LDA": [0.0, 0.044, 0.305, 0.079, 0.25, -0.162, 0.262, 0.008, 0.0], "HSE06": [0.0, 0.048, 0.331, 0.079, 0.293, -0.149, 0.284, 0.019, -0.001]}}, "in_r²SCAN+rVV10": {"clean_wall_energy_mJ_per_m2": 163, "single_domain": {"lattice_Å": {"a": 5.251, "b": 5.039, "c": 5.063}, "change_of_polarisation_as_the_wall_passes_by_Berry_phases_µC_per_cm2": 134.4}, "deep_in_A": {"Gd in place of Hf": {"distances_to_the_nearest_counter_ions_Å": [2.17, 2.25, 2.29, 2.31, 2.32, 2.34, 2.37, 3.17], "Bader_charge": 2.2}, "furthest_move_of_a_host_atom": "O, by 0.20 Å"}, "deep_in_B": {"Gd in place of Hf": {"distances_to_the_nearest_counter_ions_Å": [2.17, 2.25, 2.29, 2.31, 2.32, 2.34, 2.37, 3.17], "Bader_charge": 2.2}, "furthest_move_of_a_host_atom": "O, by 0.20 Å"}, "at_the_lowest_of_the_wall's_places": {"Gd in place of Hf": {"distances_to_the_nearest_counter_ions_Å": [2.17, 2.25, 2.25, 2.34, 2.35, 2.38, 2.49, 2.99], "Bader_charge": 2.2}, "furthest_move_of_a_host_atom": "O, by 0.28 Å"}}, "from_the_last_filled_level_to_the_first_empty_one_on_the_k-mesh_deep_in_A_deep_in_B_and_at_the_lowest_place_eV": {"about": "The charged sheet bends the bands across this cell, which can narrow these by 1 eV or more, and in a squat cell its images can widen them. So they're neither the crystal's gap nor a lone defect's level.", "r²SCAN+rVV10": [4.34, 4.38, 4.32], "HSE06": [5.43, 5.47, 5.4], "with_the_walls_and_no_defect": {"r²SCAN+rVV10": 4.6, "HSE06": 5.71}}, "structure_in_r²SCAN+rVV10": {"about": "The atoms within 3.9 Å of the defect at the lowest of the wall's places, in Å from it.", "atoms": ["Gd 0.000 0.000 0.000", "O -0.366 -1.923 0.948", "O 0.600 0.810 2.006", "O 1.339 -0.323 -1.777", "O -1.270 1.960 -0.181", "O -1.287 -0.361 -1.930", "O 1.342 1.938 -0.294", "O -2.310 -0.213 0.912", "O 2.853 -0.200 0.874", "O 2.001 -2.637 -0.205", "Zr -2.532 1.726 1.556", "Zr 2.521 1.718 1.587", "Zr -2.492 1.438 -1.896", "Zr 2.561 1.446 -1.922", "O -0.527 -3.050 -1.677", "Hf 0.058 -0.206 -3.520", "O -0.596 1.772 -2.994", "Hf 0.116 3.561 0.133", "Zr -2.366 -2.067 1.694", "Hf 0.081 -3.736 0.161", "Hf 0.065 0.130 3.772", "Zr 2.715 -2.060 1.687", "Zr -2.485 -2.069 -2.058"]}, "notes_on_the_results": {"doubts": ["The clean barrier in this cell is 20% above that of the same wall in its narrowest cell, for equal areas."]}, "run_times": ["r²SCAN+rVV10 relaxation of the unit cell in our DFT code, with starts or steps proposed by the learned potential PET-MAD, and its Berry phases (12 atoms): 55 s on 8 vCPUs (AMD EPYC).", "r²SCAN+rVV10 relaxations and elastic bands of a clean wall in our DFT code, with starts or steps proposed by the learned potential PET-MAD and a rough term for long-range fields (108 atoms): 1,569 s on 16 vCPUs (AMD EPYC).", "r²SCAN+rVV10 single points in our DFT code, with a search for lower electronic states, 3 runs (108 to 216 atoms): 423 to 3,083 s each on 16 vCPUs (AMD EPYC).", "r²SCAN+rVV10 relaxations and elastic bands of the clean wall in the defect's cell, in our DFT code, with starts or steps proposed by the learned potential PET-MAD (216 atoms): 3,221 s on 32 vCPUs (AMD EPYC).", "r²SCAN+rVV10 relaxations of the defect with the wall at one place, in our DFT code, with starts or steps proposed by the learned potential PET-MAD, 6 runs (216 atoms): 277 to 627 s each on 16 vCPUs (AMD EPYC, Intel Xeon).", "r²SCAN+rVV10 relaxations in our DFT code, where the defect's forms at the wall's places differed, from each other's: 11 s on 16 vCPUs (AMD EPYC).", "a search by the learned potential PET-MAD for forms of the defect with one anion moved far, and r²SCAN+rVV10 relaxations in our DFT code of any low ones, 6 runs: 105 to 164 s each on 16 vCPUs (AMD EPYC, Intel Xeon).", "r²SCAN+rVV10 elastic bands of one step of the wall, in our DFT code, with starts or steps proposed by the learned potential PET-MAD, 3 runs (216 atoms): 3,059 to 7,927 s each on 16 vCPUs (Intel Xeon).", "r²SCAN relaxation of the unit cell in our DFT code, with starts or steps proposed by the learned potential PET-MAD, and its Berry phases (12 atoms): 61 s on 8 vCPUs (AMD EPYC).", "r²SCAN single points in our DFT code, with a search for lower electronic states, 2 runs (216 atoms): 948 to 2,410 s each on 16 vCPUs (AMD EPYC).", "PBEsol relaxation of the unit cell in our DFT code, with starts or steps proposed by the learned potential PET-MAD, and its Berry phases (12 atoms): 62 s on 8 vCPUs (AMD EPYC).", "PBEsol single points in our DFT code, with a search for lower electronic states, 2 runs (216 atoms): 627 to 1,875 s each on 16 vCPUs (AMD EPYC).", "LDA relaxation of the unit cell in our DFT code, with starts or steps proposed by the learned potential PET-MAD, and its Berry phases (12 atoms): 55 s on 8 vCPUs (AMD EPYC).", "LDA single points in our DFT code, with a search for lower electronic states, 2 runs (216 atoms): 319 to 1,750 s each on 16 vCPUs (Intel Xeon).", "HSE06 relaxation of the unit cell in our DFT code, with starts or steps proposed by the learned potential PET-MAD (12 atoms): 60 s on 8 vCPUs (AMD EPYC).", "HSE06 single points in our DFT code, with a search for lower electronic states (216 atoms): 140 s on one H100.", "HSE06 single points in our DFT code, with a search for lower electronic states (216 atoms): 8,880 s on 32 vCPUs (Intel Xeon)."]}